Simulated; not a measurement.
{"formula": "TaRhSe4", "space_group": "Pmn2_1", "property": "electric field gradients and quadrupole couplings", "method": {"name": "r²SCAN+rVV10", "program": "dft", "known_error": "In our tests on 74 crystals, 83 quadrupole couplings of various elements lay typically 10% from the measured ones, and within 25% four times in five, though small ones can be far off."}, "notes": ["The gradients are for atoms at rest. Vzz is the tensor's principal value of largest size. A coupling is the size of eQVzz/h, for the isotope's tabulated quadrupole moment Q (Stone, IAEA, INDC(NDS)-0833, 2021). A site's number counts its element's sites in the structure's order.", "Spin–orbit coupling is left out, which can move the gradients at and beside Ta. In our tests it moved some heavy elements' by next to nothing, and Bi's in Bi₂Se₃ by over half."], "caution": "The crystal's structure or ground state is in some doubt; see the notes after the results.", "structure": {"cell": {"a": 3.58, "b": 11.819, "c": 12.401}, "sites": [["Rh", "2a", 0, 0.0327, 0], ["Rh", "2a", 0, 0.2441, 0.4957], ["Ta", "2a", 0, 0.5514, 1.0014], ["Ta", "2a", 0, 0.7619, 0.4965], ["Se", "2a", 0, 0.0618, 0.3947], ["Se", "2a", 0, 0.1846, 0.8581], ["Se", "2a", 0, 0.3492, 0.1095], ["Se", "2a", 0, 0.3946, 0.6396], ["Se", "2a", 0, 0.56, 0.3897], ["Se", "2a", 0, 0.697, 0.8618], ["Se", "2a", 0, 0.8506, 0.1006], ["Se", "2a", 0, 0.9097, 0.6344]], "relaxed_in": "r²SCAN+rVV10", "starting_structure": "a guess, made by putting other elements into another crystal's structure, and relaxing or resizing it with learned potentials"}, "values": {"sites": {"Rh1": {"Vzz_1e21_V_per_m2": 3.18, "asymmetry": 0.27}, "Rh2": {"Vzz_1e21_V_per_m2": 3.61, "asymmetry": 0.3}, "Ta1": {"Vzz_1e21_V_per_m2": -17.7, "asymmetry": 0.13, "Vzz_axis": "at 27° to its shortest bond (to Se)", "isotope": "181Ta", "quadrupole_coupling_size_MHz": 1355, "highest_NQR_line_MHz": 290}, "Ta2": {"Vzz_1e21_V_per_m2": -17.7, "asymmetry": 0.19, "Vzz_axis": "at 27° to its shortest bond (to Se)", "isotope": "181Ta", "quadrupole_coupling_size_MHz": 1359, "highest_NQR_line_MHz": 290}, "Se1": {"Vzz_1e21_V_per_m2": -8.29, "asymmetry": 0.11}, "Se2": {"Vzz_1e21_V_per_m2": 17.5, "asymmetry": 0.13}, "Se3": {"Vzz_1e21_V_per_m2": -7.64, "asymmetry": 0.15}, "Se4": {"Vzz_1e21_V_per_m2": 17.8, "asymmetry": 0.13}, "Se5": {"Vzz_1e21_V_per_m2": -8.2, "asymmetry": 0.12}, "Se6": {"Vzz_1e21_V_per_m2": -21.6, "asymmetry": 0.13}, "Se7": {"Vzz_1e21_V_per_m2": -8.67, "asymmetry": 0.21}, "Se8": {"Vzz_1e21_V_per_m2": -21.3, "asymmetry": 0.12}}}, "ground_state": {"method": "r²SCAN+rVV10", "program": "dft", "energy_above_hull_meV_per_atom": 0, "magnetic_order": "none"}, "notes_on_the_results": {"notes": ["By Löwdin's projections, Ta1's d orbitals hold 3.75 electrons, and dxy + dx²−y² − (dxz + dyz)/2 − dz² is −0.21, with z along the axis of Vzz; Ta2's d orbitals hold 3.75 electrons, and dxy + dx²−y² − (dxz + dyz)/2 − dz² is −0.21, with z along the axis of Vzz. These counts move charge from anions to cations, so they compare only between sites with like neighbours, and to about 0.03 electron. A positive imbalance makes Vzz more positive, but uneven p orbitals, which aren't counted, often outweigh it.", "The remaining notes are on the crystal's structure and ground state.", "The ground state's band edges weren't searched for again with spin–orbit coupling, so its gap with that may be too wide.", "In r²SCAN+rVV10, a gap as narrow as this crystal's is often half the real one, or less."]}, "run_times": {"this_property": ["r²SCAN+rVV10 single point with electric field gradients (24 atoms, 108 k-points): 54 s on 16 vCPUs (Intel Xeon).", "r²SCAN+rVV10 single point (24 atoms, 108 k-points): 1.9 min on 16 vCPUs (Intel Xeon).", "Together these used 45 vCPU-minutes."]}}